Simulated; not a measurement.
{"formula": "FeSO4", "space_group": "Pnma", "property": "an error bar on a formation energy", "method": {"name": "BEEF-vdW's ensemble, starting from the crystal as relaxed in r²SCAN+U (U = 2.5 eV on Fe)", "program": "VASP 6.6.1", "settings": {"compare": "elements"}, "run_in": "BEEF-vdW", "as_run": ["Energies in BEEF-vdW, by VASP. Each spread is one standard deviation over its ensemble of functionals, with the structures and densities held.", "The crystal was relaxed again in BEEF-vdW, from its ground state's magnetic order, and its volume grew by 5.5%."], "by_quantity": ["formation energy: BEEF-vdW, with its ensemble's spread"], "in_general": "The crystal, its elements and competing phases are relaxed in BEEF-vdW, which has an ensemble of variants (Wellendorff et al., 2012). All variants are GGAs with the same dispersion, so their spread misses shared errors. Of our 124 nonmagnetic compounds, 65% had a measured enthalpy within one spread. BEEF-vdW's formation enthalpies averaged 0.18 eV per atom too shallow for insulators, 0.12 for carbides, nitrides and borides, and about right for intermetallics. VASP gives the energies, their parts, forces and stresses, and ASE makes the ensemble's members from the parts. Our own scripts step the structures to their minima, take differences between phases, and work out the members' spread and shares."}, "notes": ["Energies in BEEF-vdW, by VASP. Each spread is one standard deviation over its ensemble of functionals, with the structures and densities held.", "It wasn't set against any competing phase.", "BEEF-vdW is run without the Hubbard U that the ground state had on Fe, so a partly filled shell's gap may shrink or close.", "All the ensemble's functionals are GGAs, so its spread leaves out what a U or exact exchange would do to d or f electrons with moments. Our 124 test compounds had no moments."], "values": {"formation_energy_in_BEEF-vdW_in_eV_per_atom": -1.226, "spread_of_the_formation_energy_over_BEEF-vdW's_ensemble_in_eV_per_atom": 0.168}, "structure": {"cell": {"a": 8.752, "b": 6.8, "c": 4.808}, "sites": [["Fe", "4a", 0, 0, 0], ["S", "4c", 0.1777, 0.25, 0.4769], ["O", "4c", 0.1217, 0.25, 0.7682], ["O", "4c", 0.3488, 0.25, 0.4685], ["O", "8d", 0.1255, 0.0701, 0.3377]], "relaxed_in": "r²SCAN+U (U = 2.5 eV on Fe)", "starting_structure": "a measured one from the Crystallography Open Database"}, "notes_on_the_results": {"notes": ["The crystal was relaxed again in BEEF-vdW, from its ground state's magnetic order, and its volume grew by 5.5%.", "Formation energy: −1.226 eV per atom, with a spread of 0.168, from ferromagnetic bcc Fe (space group Im-3m), orthorhombic S₈ (space group Fddd) and O₂ molecules."], "on_the_method": {"uncertainty_of_the_calculation": {"formation energy": "0.17 eV per atom"}}}, "run_times": {"this_calculation": ["VASP, BEEF-vdW single point, 3 runs (24 atoms, spin-polarised): from 3.5 min (24 k-points, light settings) to 8.9 min (96 k-points) on 32 vCPUs, summing to 16 min.", "The learned potential PET-OMat, finite-difference Hessian to precondition DFT's relaxation (24 atoms): 12 s on 4 vCPUs (Intel Xeon).", "VASP, BEEF-vdW relaxation (24 atoms, 36 k-points, spin-polarised, 4 steps): 18 min on 32 vCPUs (Intel Xeon).", "VASP, BEEF-vdW single point with its error ensemble, 2 runs: 2.8 min (32 atoms, 32 k-points) and 4.0 min (24 atoms, 72 k-points, spin-polarised) on 32 vCPUs.", "VASP, BEEF-vdW single point with its error ensemble, 2 runs (spin-polarised): 33 s (1 atom, 21×21×21 k-mesh) and 4.4 min (2 atoms, 1 k-point) on 16 vCPUs (AMD EPYC).", "Together these used 23 vCPU-hours."]}}